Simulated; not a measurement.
{"formula": "Hf4SnC2S", "space_group": "P-6m2", "property": "electric field gradients and quadrupole couplings", "method": {"name": "r²SCAN", "program": "dft", "known_error": "In our tests on 74 crystals, 83 quadrupole couplings of various elements lay typically 10% from the measured ones, and within 25% four times in five, though small ones can be far off."}, "notes": ["The gradients are for atoms at rest. Vzz is the tensor's principal value of largest size. A coupling is the size of eQVzz/h, for the isotope's tabulated quadrupole moment Q (Stone, IAEA, INDC(NDS)-0833, 2021). A site's number counts its element's sites in the structure's order.", "Spin–orbit coupling is left out, which can move the gradients at and beside Hf and Sn. In our tests it moved some heavy elements' by next to nothing, and Bi's in Bi₂Se₃ by over half."], "caution": "Some of these results are doubtful; see the notes after them.", "values": {"sites": {"Hf1": {"Vzz_1e21_V_per_m2": 2.6, "asymmetry": 0.0, "isotope": "177Hf", "quadrupole_coupling_size_MHz": 212, "highest_NQR_line_MHz": 45.4}, "Hf2": {"Vzz_1e21_V_per_m2": 8.58, "asymmetry": 0.0, "isotope": "177Hf", "quadrupole_coupling_size_MHz": 699, "highest_NQR_line_MHz": 150}, "Sn": {"Vzz_1e21_V_per_m2": -28.1, "asymmetry": 0.0}, "C": {"Vzz_1e21_V_per_m2": 0.33, "asymmetry": 0.0}, "S": {"Vzz_1e21_V_per_m2": 3.33, "asymmetry": 0.0, "Vzz_axis": "along c", "isotope": "33S", "quadrupole_coupling_size_MHz": 5.59, "highest_NQR_line_MHz": 2.79}}}, "structure": {"cell": {"a": 3.349, "c": 13.253}, "sites": [["Hf", "2g", 0, 0, 0.3639], ["Hf", "2h", "1/3", "2/3", 0.1801], ["Sn", "1a", 0, 0, 0], ["C", "2i", "2/3", "1/3", 0.2719], ["S", "1d", "1/3", "2/3", 0.5]], "relaxed_in": "r²SCAN", "starting_structure": "a calculated one from the Open Quantum Materials Database"}, "ground_state": {"method": "r²SCAN", "program": "dft", "energy_above_hull_meV_per_atom": 0, "magnetic_order": "none"}, "notes_on_the_results": {"notes": ["By Löwdin's projections, S's p orbital along the axis of Vzz holds 1.51 electrons, and the two across it 1.56 each on average. These counts move charge from anions to cations, so they compare only between sites with like neighbours, and to about 0.03 electron. In our tests an imbalance of under 0.2 electron followed the gradient poorly.", "At Hf1, Hf2, Sn and C, a coarser mesh of k-points may change the gradient by up to a quarter, or by 0.04 × 10²¹ V/m² where it is small."]}, "run_times": {"this_property": ["r²SCAN single point with electric field gradients (8 atoms, 4,032 k-points): 23 s on 16 vCPUs (AMD EPYC).", "r²SCAN single point with electric field gradients (8 atoms, 1,805 k-points): 42 s on 4 vCPUs (AMD EPYC).", "r²SCAN single point (8 atoms, 900 k-points): 42 s on 4 vCPUs (AMD EPYC).", "Together these used 12 vCPU-minutes."]}}